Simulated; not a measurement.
{"formula": "Ba(ClO3)2·H2O", "space_group": "C2/c", "property": "point defect", "of": {"defect": "F on O's site", "site": ["O", "4e", 0, 0.8008, 0.25]}, "method": {"name": "HSE06 supercell at one k-point, with the atoms held where r²SCAN left them after a search in PBEsol, and corrected for its size", "program": "VASP 6.6.1, with our DFT code for the band gap and the permittivities, and pydefect 0.10.1 for the correction"}, "notes": ["A charge more negative than −1 would be unusual for this defect, and isn't counted. Its last electrons may be trapped on the host's atoms beside it.", "Only the nearest neighbours are listed, so longer bonds may be left out.", "The remaining notes are on the crystal's structure and ground state.", "The gap in r²SCAN is typically 20 to 30% too narrow, by our tests."], "caution": "Some of these results are doubtful; see the notes after them.", "structure": {"cell": {"a": 12.572, "b": 7.858, "c": 8.922, "beta": 131.6}, "sites": [["Ba", "4e", 0, 0.1441, 0.25], ["H", "8f", 0.0419, 0.2715, 0.8651], ["Cl", "8f", 0.1953, 0.4755, 0.6928], ["O", "4e", 0, 0.8008, 0.25], ["O", "8f", 0.1153, 0.3605, 0.1191], ["O", "8f", 0.1523, 0.0174, 0.6364], ["O", "8f", 0.191, 0.4106, 0.5306]], "relaxed_in": "r²SCAN", "starting_structure": "a measured one from the Crystallography Open Database"}, "values": {"host_band_gap_eV": 7.1, "stable_charges": [1, 0, -1], "further_charges_may_be_stable": true, "transition_levels": [{"charges": "+1/0", "above_valence_band_eV": 3.06, "below_conduction_band_eV": 4.04}, {"charges": "0/-1", "above_valence_band_eV": 3.61, "below_conduction_band_eV": 3.49}]}, "ground_state": {"method": "r²SCAN", "program": "our DFT code", "energy_above_hull_meV_per_atom": 97, "magnetic_order": "none"}, "notes_on_the_results": {"notes": ["Charges from +1 to −3 were calculated, in a supercell of 96 atoms whose images lie 11.9 Å apart. There, at one mean-value k-point, away from Γ, VASP relaxed 20 defect structures with PBEsol, and then, with r²SCAN, the best at each charge that the defect held. A relaxation stops, often at its first step in the second functional, once it is predicted to gain under 4 meV more in the first or 8 meV in the second, and that gain is counted. One that runs out of steps may have up to 50 meV left. The size correction (after Kumagai and Oba) uses a static permittivity of 6.2 to 7.9 by axis. Of three sites it is on the one that is lowest at a charge of +1, by 0.42 and 0.44 eV in PBEsol. Its other charges were started only there, and on another site its levels may differ. Of the four sites that O has, only three were calculated.", "VASP then ran HSE06 on five of the defect's structures and on the perfect cell, with the atoms held. Those are the states that were stable in r²SCAN or might become so, and the hybrid hasn't tested any other charge. The valence-band top is the perfect cell's highest level, moved by r²SCAN's step from its k-point to the true top, and the gap of 7.1 eV is HSE06's by our DFT code.", "The study in r²SCAN has these doubts. At a charge of −3, but for the move of the conduction-band bottom to HSE06's, electrons are bound hardly more deeply than in the perfect crystal, if at all, and may lie on the host. So that charge isn't counted. Whether a charge more negative than −1 is stable isn't known, since that turns on an energy that this method can't give. The hybrid ran only on its structures, so a level beside a charge of −3 isn't settled here either.", "As the Fermi level rises through the gap, the defect's charge seems to go from +1 to 0, then −1, then −3. (+1/0) lies 3.06 eV above the valence-band top and 4.04 eV below the conduction-band bottom. (0/−1) lies 3.61 eV above the valence-band top and 3.49 eV below the conduction-band bottom. (−1/−3) isn't settled, and came out 4.90 eV above the valence-band top and 2.20 eV below the conduction-band bottom. It takes more than one electron at once (negative U), and there the charge −2 lies 0.29 eV higher.", "Counting from the valence-band top, the study from r²SCAN's energies, in the same gap, has (+1/0) at 2.80 eV; (0/−1) at 3.68 eV; (−1/−3) at 4.75 eV. Not all of that study's levels are settled.", "At a charge of +1, it has 1 H at 1.02 Å, where O had 2 H at 0.97 Å (of which 1 H is now 1.55 Å away), and lies 0.3 Å off the site, and one H atom has moved 0.7 Å away from the defect's site. At a charge of 0, with one unpaired electron and 74% of the atoms' spin on one O and one Cl, it has 1 H at 0.99 Å, where O had 2 H at 0.97 Å (of which 1 H is now 1.92 Å away), and lies 0.4 Å off the site, and one H atom has moved 0.7 Å away from the defect's site. At a charge of −1, it has 1 H at 0.98 Å, where O had 2 H at 0.97 Å (of which 1 H is now 1.90 Å away), and lies 0.6 Å off the site, and one O atom has moved 1.0 Å off its site. At a charge of −3, it has 2 H at 1.68 Å and 1 Ba at 2.41 Å, where O had 2 H at 0.97 Å, and lies 0.6 Å off the site, and 2 O atoms have moved 1.0 Å off their sites.", "At a charge of −3, HSE06 leaves a force of 1.3 eV/Å, net of any in the perfect cell, on an atom, so that state might gain up to some tenths of an eV by relaxing.", "HSE06 often makes so wide a gap too narrow, by a few tenths of an eV or, in the widest, by over 2 eV, so levels may lie further from one edge or both than is given, and one just inside the true gap may be missed."], "on_the_method": {"known_error": "Twenty donors' levels were 0.13 eV from measured ones on average, but the eight deeper than 0.1 eV were 0.3 off and the worst 1.2."}}, "run_times": {"this_property": ["Our DFT code, r²SCAN single point (24 atoms, 3×3×3 k-mesh): 10 s on 4 vCPUs (Intel Xeon).", "Our DFT code, HSE06 single point with band energies (24 atoms, 16 k-points, bands at 4 k-points): 65 s on 16 vCPUs (AMD EPYC).", "Our DFT code, r²SCAN single point with band energies (24 atoms, 60 k-points, bands at 4 k-points): 9 s on 16 vCPUs (Intel Xeon).", "Our DFT code, r²SCAN DFPT Γ-point phonons, permittivity and Born charges with their ground state (24 atoms, 3×3×3 k-mesh, further k-points of its own for the field's response): 28 s on 16 vCPUs (AMD EPYC).", "pydefect, finite-size charge corrections, 26 runs: 2 to 4 s each on 4 vCPUs, summing to 61 s.", "Its runs, timed or not, include those on the perfect crystal, and the semilocal search for the defect's structures."]}}